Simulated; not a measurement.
{"property": "hyperfine couplings of a paramagnetic defect, as ESR and ENDOR would see them", "host": "monoclinic HfO₂", "formula": "HfO2", "defect": "In on a site of Hf next to a vacancy of O", "symbol": "In_Hf–v_O", "charge": 0, "spin_S": "1/2", "lies_on": "site 2 of O's 2 kinds (3 Hf at a mean 2.08 Å in the crystal)", "method": "Every coupling is calculated by DFT, and not measured, in the plane-wave PAW program VASP 6.6.1 (a patched build), with the tensors as in Szász, Hornos, Marsman and Gali (Phys. Rev. B 88, 075202). Each is under its method's name: the screened hybrid HSE06; DD-PBE0, an unscreened hybrid with a share of 1/ε∞ = 0.22 of exact exchange (with ε∞ from r²SCAN in our DFT code); the meta-GGA r²SCAN; or the GGA PBEsol. With less exact exchange a trapped carrier tends to spread further. The cell has 144 sites, on r²SCAN's lattice from our DFT code, with the Γ point alone, a cutoff of 400 eV and the PAW files Hf_sv, In_d and O. The starting structure and the spin came from an earlier search over sites, shapes and spins, in r²SCAN and HSE06 in our DFT code. HSE06 relaxed it at that spin, aiming at forces under 0.05 eV/Å. Each method was then made self-consistent at that one structure and spin, from HSE06's orbitals. The contact term includes VASP's perturbative term for the core's polarisation at O, which VASP finds with a GGA's potential in every method. It leaves out the frozen core's polarisation at Hf and In. No quadrupole coupling is given for Hf, as the field gradient there depends too much on the PAW file or on spin–orbit coupling. The calculation is scalar-relativistic, with no spin–orbit coupling, and so has no g shift and no orbital term. It has no vibrations either. Nuclear spins, moments and abundances are from EasySpin's table, after Stone (IAEA INDC(NDS)-0658 and 0650).", "lab_check": "For nuclei other than transition-metal guests' own, the method passed its check against 73 measured couplings of 45 centres: HSE06's median error in a coupling's size was 7%, with 65 within 30%. DD-PBE0's was 7%, r²SCAN's 10% and PBEsol's 19%. HSE06's median error in 16 measured quadrupole couplings' sizes was 8%, and 58 of 71 centres had the point group of their source's model. Signs weren't checked, and many of the measured values were read from abstracts or from others' tables. Another 8 measured centres have no finished calculation.", "known_error": "In tests in HSE06 on a few centres, the largest coupling of the atom with the most spin changed by up to 7% in a cell twice as large (5 centres, in SiC, AlN, Si₃N₄ and HfO₂), by up to 3% with a higher cutoff and finer grids (9 centres), and by under 1% when relaxed further (10). In the first two of those tests, weaker couplings changed by up to 11% and 6%. All of those were at the Γ point. For five more centres in smaller cells of InGaZnO₄, In₂O₃ and ZnO, three of them at a mean-value point, the higher cutoff and finer grids changed none by over 4%. In narrower gaps the spin reaches further, and the errors are larger: for Se⁺ in Si, in PBEsol, 512 sites on a mesh changed the nearest Si's coupling by about 20%, and a weaker one by over a factor of two. Each PAW file was tested on a few small radicals or free ions, against all-electron X2C in PySCF in the same functional, with the coupling's operator by our own code. Each isotope below has VASP's error in a for the worst test with s-like spin, and for the worst with pure p or d spin, whose a comes from polarisation alone, where there was such a test. Those errors are percentages of the all-electron HSE06 value, and a positive one lies on the side away from zero. With p or d spin, much of r²SCAN's and PBEsol's difference from HSE06 in a is this error in the core's treatment, so b and the atoms' spins compare the functionals more fairly. The field gradients weren't tested in that way. Quadrupole couplings of B, Zn, Ga, Ge and In may be somewhat off. Searching 61 defects again, with three times the random moves, found a lower state at 7 of their 183 stable charges (4%).", "definitions": "Couplings are for H = S·A·I, with the state's whole spin S, and include the sign of the isotope's magnetic moment. The isotropic part a is the contact term. The axial part b is half of the dipolar principal value of largest size, so an axial tensor has a + 2b along its axis and a − b across it. At g = 2, 28.0 MHz splits a line by 1 mT. Vzz is the electric field gradient's principal value of largest size, and η is |Vxx − Vyy|/|Vzz|. In the methods other than HSE06, b and Vzz are from the principal values whose axes lie nearest to HSE06's. An atom's spin is the net spin, in electrons, of all the space that is nearer to it than to any other atom, so a vacancy's is shared among its neighbours. The parts by angular momentum are those within its PAW sphere, which misses much of a diffuse orbital and can take in some of a neighbour's. Places are in Å from the defect's middle. They and the axes are in the Cartesian frame of the primitive cell below. A small v is a vacancy.", "notes": ["In the search this charge was never the lowest, at any Fermi level in the gap, so it would be seen only out of equilibrium, as after light or irradiation."], "structure_in_HSE06": {"in_words": "One In lies on a 7-fold site of Hf, with 6 O at 2.12 to 2.50 Å. A 3-fold site of O is empty, 1.87 Å from the In.", "atoms_as_element_x_y_z_spin": ["In 0.80 0.48 0.12 0.33", "O -0.27 2.13 0.90 0.05", "Hf -2.03 -2.09 0.65 0.12", "O 1.62 -0.90 1.60 0.04", "O 0.13 1.25 -1.84 0.08", "Hf -1.56 0.23 -2.12 0.11", "O 2.06 -1.02 -1.07 0.03", "O 2.50 1.72 -0.86 0.00", "O -2.90 -0.95 -0.97 0.06", "O 2.11 1.70 1.87 0.00", "O -1.19 -1.27 2.39 0.04", "O -0.38 -1.35 -2.67 0.03", "O -0.23 -3.00 0.80 0.03", "O -2.59 1.70 -0.83 0.01"]}, "spin_on_all_atoms_by_element": {"HSE06": {"Hf": 0.26, "In": 0.33, "O": 0.41}, "DD-PBE0": {"Hf": 0.26, "In": 0.33, "O": 0.42}, "r²SCAN": {"Hf": 0.26, "In": 0.32, "O": 0.42}, "PBEsol": {"Hf": 0.26, "In": 0.3, "O": 0.44}}, "isotopes": {"¹¹⁵In": {"I": "9/2", "γ/2π_MHz/T": 9.386, "Q_barn": 0.77, "natural_abundance_percent": 95.71, "tests_on_radicals": {"with s-like spin": {"all_electron_a_in_HSE06_MHz": 3007, "VASP's_error_percent": {"HSE06": -3, "r²SCAN": 0, "PBEsol": 1}}, "with pure p spin": {"all_electron_a_in_HSE06_MHz": -489, "VASP's_error_percent": {"HSE06": -3, "r²SCAN": 2, "PBEsol": -2}}, "VASP's_error_in_b_in_HSE06_percent": 0}}, "¹⁷⁷Hf": {"I": "7/2", "γ/2π_MHz/T": 1.728, "Q_barn": 3.37, "natural_abundance_percent": 18.6, "tests_on_radicals": {"with pure d spin": "none", "with s-like spin": {"all_electron_a_in_HSE06_MHz": 511, "VASP's_error_percent": {"HSE06": 10, "r²SCAN": 10, "PBEsol": 12}}, "VASP's_error_in_b_in_HSE06_percent": -7}}, "¹⁷O": {"I": "5/2", "γ/2π_MHz/T": -5.774, "Q_barn": -0.0256, "natural_abundance_percent": 0.038, "tests_on_radicals": {"with s-like spin": {"all_electron_a_in_HSE06_MHz": -275, "VASP's_error_percent": {"HSE06": 3, "r²SCAN": 15, "PBEsol": 6}}, "with pure p spin": {"all_electron_a_in_HSE06_MHz": -58.8, "VASP's_error_percent": {"HSE06": 5, "r²SCAN": 69, "PBEsol": 19}}, "VASP's_error_in_b_in_HSE06_percent": 2}}}, "about_the_shells": "No symmetry was imposed on the runs. The approximate point group has those of the crystal's operations that keep the nearby atoms within 0.07 Å (0.2 Å in a flexible network, if its bonds match), and the main spins and their couplings within 15%, in HSE06 or on a mesh if one was run. Spins and tensors are averaged over it, since the supercell and its k-point often have less symmetry than the defect. Where they split like nuclei by more than that, the group found is too low. A shell is the nuclei of one element that lie about as far from the defect's middle and whose principal values match within about 5% of the largest, by symmetry or by chance. Its values are their mean, and its place, neighbours and axis are those of one of them. Only the defect's own atoms, those with the most spin and the most strongly coupled are given, and none that lies nearly as close to the defect's image in the next cell. The values are for one frozen structure, whose spin can be gathered on fewer atoms than ESR finds. A real centre that hops or tunnels between like distortions shows their average, and one on another of the host's sites may differ.", "approximate_point_group": "C1", "shells": [{"nucleus": "¹¹⁵In", "count": 1, "role": "the defect's own and the one with the most spin in HSE06", "place_Å": "0.80 0.48 0.12", "neighbours": "5 O at 2.12 to 2.32 Å", "spin_on_each_atom": {"HSE06": 0.33, "DD-PBE0": 0.326, "r²SCAN": 0.323, "PBEsol": 0.302}, "spin_in_its_sphere_in_HSE06": {"s": 0.104, "p": 0.06, "d": 0.015}, "isotropic_a_MHz": {"HSE06": 2938, "DD-PBE0": 2920, "r²SCAN": 2975, "PBEsol": 3117}, "axial_b_MHz": {"HSE06": 73.1, "DD-PBE0": 72.3, "r²SCAN": 71.1, "PBEsol": 62.6}, "principal_values_in_HSE06_MHz": [3084, 2868, 2861], "axis_of_b_in_HSE06": "0.78 0.63 0.03", "quadrupole_coupling_eQVzz/h_MHz": {"HSE06": -132, "DD-PBE0": -133, "r²SCAN": -125, "PBEsol": -140}, "η_in_HSE06": 0.79}, {"nucleus": "¹⁷⁷Hf", "count": 1, "place_Å": "-2.03 -2.09 0.65", "from_the_nearest_atom_with_the_most_spin_Å": 3.86, "neighbours": "6 O at 2.03 to 2.16 Å", "spin_on_each_atom": {"HSE06": 0.12, "DD-PBE0": 0.119, "r²SCAN": 0.119, "PBEsol": 0.114}, "spin_in_its_sphere_in_HSE06": {"s": 0.002, "p": 0.004, "d": 0.036}, "isotropic_a_MHz": {"HSE06": 59.4, "DD-PBE0": 59.9, "r²SCAN": 60.2, "PBEsol": 63.9}, "axial_b_MHz": {"HSE06": 5.99, "DD-PBE0": 6.06, "r²SCAN": 5.88, "PBEsol": 5.99}, "principal_values_in_HSE06_MHz": [71.4, 54.5, 52.4], "axis_of_b_in_HSE06": "0.64 0.68 -0.35"}, {"nucleus": "¹⁷⁷Hf", "count": 1, "place_Å": "-1.56 0.23 -2.12", "from_the_nearest_atom_with_the_most_spin_Å": 3.26, "neighbours": "6 O at 1.99 to 2.22 Å", "spin_on_each_atom": {"HSE06": 0.105, "DD-PBE0": 0.104, "r²SCAN": 0.102, "PBEsol": 0.099}, "spin_in_its_sphere_in_HSE06": {"s": 0.002, "p": 0.003, "d": 0.036}, "isotropic_a_MHz": {"HSE06": 56.4, "DD-PBE0": 56.7, "r²SCAN": 54.8, "PBEsol": 61.5}, "axial_b_MHz": {"HSE06": 5.36, "DD-PBE0": 5.41, "r²SCAN": 5.23, "PBEsol": 5.23}, "principal_values_in_HSE06_MHz": [67.1, 51.3, 50.7], "axis_of_b_in_HSE06": "0.59 -0.18 0.78"}, {"nucleus": "¹⁷O", "count": 1, "place_Å": "0.13 1.25 -1.84", "from_the_nearest_atom_with_the_most_spin_Å": 2.21, "neighbours": "2 Hf at 1.99 to 2.03 Å and 1 In at 2.21 Å", "spin_on_each_atom": {"HSE06": 0.083, "DD-PBE0": 0.083, "r²SCAN": 0.083, "PBEsol": 0.086}, "spin_in_its_sphere_in_HSE06": {"s": 0.005, "p": 0.061}, "isotropic_a_MHz": {"HSE06": -38.8, "DD-PBE0": -38.1, "r²SCAN": -41.3, "PBEsol": -33.4}, "core's_part_of_a_in_HSE06_MHz": 9.97, "axial_b_MHz": {"HSE06": -12.3, "DD-PBE0": -12.4, "r²SCAN": -12.4, "PBEsol": -12.2}, "principal_values_in_HSE06_MHz": [-63.3, -26.5, -26.4], "axis_of_b_in_HSE06": "0.17 -0.46 0.87", "quadrupole_coupling_eQVzz/h_MHz": {"HSE06": -2.01, "DD-PBE0": -2.0, "r²SCAN": -1.91, "PBEsol": -1.99}, "η_in_HSE06": 0.6}, {"nucleus": "¹⁷O", "count": 1, "place_Å": "-0.27 2.13 0.90", "from_the_nearest_atom_with_the_most_spin_Å": 2.12, "neighbours": "2 Hf at 2.01 to 2.09 Å and 1 In at 2.12 Å", "spin_on_each_atom": {"HSE06": 0.052, "DD-PBE0": 0.052, "r²SCAN": 0.053, "PBEsol": 0.055}, "spin_in_its_sphere_in_HSE06": {"s": 0.005, "p": 0.033}, "isotropic_a_MHz": {"HSE06": -41.7, "DD-PBE0": -41.6, "r²SCAN": -43.0, "PBEsol": -40.7}, "core's_part_of_a_in_HSE06_MHz": 5.0, "axial_b_MHz": {"HSE06": -6.74, "DD-PBE0": -6.83, "r²SCAN": -6.99, "PBEsol": -6.93}, "principal_values_in_HSE06_MHz": [-55.2, -35.0, -34.9], "axis_of_b_in_HSE06": "-0.06 0.96 0.27", "quadrupole_coupling_eQVzz/h_MHz": {"HSE06": -2.65, "DD-PBE0": -2.64, "r²SCAN": -2.51, "PBEsol": -2.63}, "η_in_HSE06": 0.44}, {"nucleus": "¹⁷O", "count": 1, "place_Å": "1.62 -0.90 1.60", "from_the_nearest_atom_with_the_most_spin_Å": 2.19, "neighbours": "3 Hf at 2.14 to 2.21 Å and 1 In at 2.19 Å", "spin_on_each_atom": {"HSE06": 0.04, "DD-PBE0": 0.04, "r²SCAN": 0.04, "PBEsol": 0.044}, "spin_in_its_sphere_in_HSE06": {"s": 0.004, "p": 0.027}, "isotropic_a_MHz": {"HSE06": -34.0, "DD-PBE0": -33.8, "r²SCAN": -34.6, "PBEsol": -33.9}, "core's_part_of_a_in_HSE06_MHz": 4.09, "axial_b_MHz": {"HSE06": -5.46, "DD-PBE0": -5.55, "r²SCAN": -5.64, "PBEsol": -5.78}, "principal_values_in_HSE06_MHz": [-44.9, -28.6, -28.4], "axis_of_b_in_HSE06": "0.65 -0.45 0.62", "quadrupole_coupling_eQVzz/h_MHz": {"HSE06": -1.47, "DD-PBE0": -1.48, "r²SCAN": -1.41, "PBEsol": -1.54}, "η_in_HSE06": 0.34}, {"nucleus": "¹⁷O", "count": 1, "place_Å": "2.06 -1.02 -1.07", "from_the_nearest_atom_with_the_most_spin_Å": 2.29, "neighbours": "3 Hf at 2.10 to 2.21 Å and 1 In at 2.29 Å", "spin_on_each_atom": {"HSE06": 0.028, "DD-PBE0": 0.029, "r²SCAN": 0.028, "PBEsol": 0.031}, "spin_in_its_sphere_in_HSE06": {"s": 0.003, "p": 0.015}, "isotropic_a_MHz": {"HSE06": -22.2, "DD-PBE0": -22.1, "r²SCAN": -22.7, "PBEsol": -22.1}, "core's_part_of_a_in_HSE06_MHz": 2.23, "axial_b_MHz": {"HSE06": -3.23, "DD-PBE0": -3.29, "r²SCAN": -3.37, "PBEsol": -3.32}, "principal_values_in_HSE06_MHz": [-28.7, -19.0, -18.9], "axis_of_b_in_HSE06": "0.85 -0.38 -0.36", "quadrupole_coupling_eQVzz/h_MHz": {"HSE06": -1.44, "DD-PBE0": -1.46, "r²SCAN": -1.49, "PBEsol": -1.55}, "η_in_HSE06": 0.26}, {"nucleus": "¹⁷O", "count": 1, "place_Å": "-2.90 -0.95 -0.97", "from_the_nearest_atom_with_the_most_spin_Å": 4.11, "neighbours": "4 Hf at 2.13 to 2.32 Å", "spin_on_each_atom": {"HSE06": 0.057, "DD-PBE0": 0.057, "r²SCAN": 0.057, "PBEsol": 0.053}, "spin_in_its_sphere_in_HSE06": {"s": 0.002, "p": 0.016}, "isotropic_a_MHz": {"HSE06": -14.6, "DD-PBE0": -14.5, "r²SCAN": -17.0, "PBEsol": -12.8}, "core's_part_of_a_in_HSE06_MHz": 2.72, "axial_b_MHz": {"HSE06": -3.96, "DD-PBE0": -3.99, "r²SCAN": -4.32, "PBEsol": -3.51}, "principal_values_in_HSE06_MHz": [-22.5, -10.7, -10.5], "axis_of_b_in_HSE06": "0.86 0.29 0.42", "quadrupole_coupling_eQVzz/h_MHz": {"HSE06": -0.87, "DD-PBE0": -0.88, "r²SCAN": -0.99, "PBEsol": -0.89}, "η_in_HSE06": 0.64}], "agreement_between_methods": {"about": "Each is against HSE06. The overlap is 1 − Σ|s − s′|/Σ(|s| + |s′|) over all atoms, and is 1 where their spins are the same. The counts and the mean are over the shells above that have a principal value of 5 MHz or more in HSE06, and the mean is of the changes' sizes, in the principal value whose axis lies nearest to that of HSE06's largest. DD-PBE0 has nearly HSE06's share of exact exchange in this host, so their agreement is little test.", "DD-PBE0": {"overlap_of_the_atoms'_spins": 1.0, "shells_with_the_same_sign_of_a": "8 of 8", "same_strongest_shell": true, "mean_change_in_the_largest_principal_value_percent": 0}, "r²SCAN": {"overlap_of_the_atoms'_spins": 0.99, "shells_with_the_same_sign_of_a": "8 of 8", "same_strongest_shell": true, "mean_change_in_the_largest_principal_value_percent": 4}, "PBEsol": {"overlap_of_the_atoms'_spins": 0.95, "shells_with_the_same_sign_of_a": "8 of 8", "same_strongest_shell": true, "mean_change_in_the_largest_principal_value_percent": 5}}, "host_crystal": {"space_group": "P2_1/c", "primitive_cell_Å": ["5.1136 0.0000 -0.0068", "0.0000 5.1816 0.0000", "-0.8647 0.0000 5.2237"], "supercell_matrix": [[-1, 2, -1], [1, 2, 1], [2, -1, -1]], "nearest_image_Å": 12.4}, "run_times": ["a rough start in PBEsol or PBEsol+U, an HSE06 relaxation, and the couplings in HSE06 and then in the three other methods, in VASP (143 atoms): 8,652 s on 16 vCPUs (AMD EPYC)."]}